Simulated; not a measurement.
{"formula": "Cr5CoRh6", "space_group": "Immm", "property": "plasma frequency and Fermi velocity", "method": {"name": "r²SCAN", "program": "The DFT code and BoltzTraP2 26.3.1", "known_error": "In our tests on 28 metals, its plasma frequencies missed the measured ones by 13% in the median and were mostly too high, most of all in the magnets Fe and FeSn, at 1.7 and 2.6 times the measured."}, "notes": ["BoltzTraP2 interpolated the bands from 14700 irreducible k-points. The sums over the Fermi surface are at 300 K, without spin–orbit coupling. The plasma frequency is Drude's, unscreened. All electrons are taken to have one mean free path λ, which isn't calculated. Correlations that make electrons heavier are left out.", "These are the figures of the magnetic order that is given, and can change much with that order.", "The remaining notes are on the crystal's structure and ground state.", "r²SCAN puts the magnetic metals Cr, Fe and Co too low in energy beside many of their compounds, so one that has been made can seem unstable, most of all where that element is among its competing phases.", "r²SCAN can give a metal moments that are too large, or that the real one lacks, and can choose the wrong order.", "r²SCAN's large moments on Cr made several metals' volumes over 5% too large in our tests."], "values": {"plasma_frequency_eV": 3.43, "rms_fermi_velocity_1e5_m_per_s": 2.67, "resistivity_times_mean_free_path_1e-16_ohm_m2": 12.3, "lowest_plasma_frequency_eV": 3.1, "highest_plasma_frequency_eV": 3.91, "resistivity_times_mean_free_path_along_best_axis_1e-16_ohm_m2": 9.58, "resistivity_times_mean_free_path_along_worst_axis_1e-16_ohm_m2": 14.4}, "structure": {"cell": {"a": 3.827, "b": 7.289, "c": 11.478}, "sites": [["Cr", "2a", 0, 0, 0], ["Cr", "4i", 0, 0, 0.3323], ["Cr", "4j", 0.5, 0, 0.1632], ["Co", "2d", 0.5, 0, 0.5], ["Rh", "4h", 0, 0.2424, 0.5], ["Rh", "8l", 0, 0.254, 0.1652]], "relaxed_in": "r²SCAN", "starting_structure": "a calculated one from the Alexandria database"}, "ground_state": {"method": "r²SCAN", "program": "dft", "energy_above_hull_meV_per_atom": 20, "magnetic_order": "antiferromagnetic"}, "notes_on_the_results": {"notes": ["The plasma frequency is 3.91 eV along a, 3.21 along c and 3.10 along b, with a root mean square of 3.43. On their own k-mesh, these sums have 0.84 states per eV and atom at the Fermi level.", "The resistivity times λ is 9.58 × 10⁻¹⁶ Ω m² along a, 14.1 along c and 14.4 along b, with a harmonic mean of 12.3."]}, "run_times": {"this_property": ["r²SCAN single point with band energies, 116 runs (24 atoms, 270 k-points, spin-polarised): from 40 s (bands at 50 k-points) to 5.0 min (bands at 230 k-points) on 16 vCPUs, summing to 3.6 h.", "BoltzTraP2, band interpolation and Boltzmann transport, 5 runs (24 atoms, 42 bands): from 5 s (50 irreducible k-points) to 36 s (1,998 irreducible k-points) on 4 vCPUs (AMD EPYC), summing to 64 s.", "BoltzTraP2, band interpolation and Boltzmann transport, 2 runs (24 atoms, 42 bands): 5.8 min (5,304 irreducible k-points) and 16 min (14,700 irreducible k-points) on 32 vCPUs.", "Together these used 70 vCPU-hours."]}}